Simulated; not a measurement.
{"material": "amorphous Si₅₆H₂₆C₁₃N₅ at 1.908 g/cm³", "family": "covalent amorphous films", "design": {"base": "Si", "second": "N", "second_percent": 5, "third": "C", "third_percent": 13, "fourth": "H", "fourth_percent": 26, "packing": 83}, "nominal_atomic_percent": {"C": 13.0, "H": 26.0, "N": 5.0, "Si": 56.0}, "method": "One cell of this glass, which learned potentials quenched from the melt and DFT then relaxed. One cell's values scatter about the glass's. Springs hindered gas molecules from forming while it was hot, and where there is Si they also hinder any O from bonding to C or H. The density is an input. So fast a quench leaves far more dangling bonds than a real film has, and the composition may really crystallise or unmix. VASP then calculated the cells in r²SCAN+rVV10 at one k-point, without spin. A cell counts as relaxed if no force is over 0.15 eV/Å. A learned potential proposes how the ions follow a strain or a field, and directions in which it slides are pinned. That can leave one cell's modulus a fifth too high. The moduli are Voigt's averages, an upper bound. Neighbours are counted within 0.4 Å of the sum of their covalent radii but not across four-membered rings, and their means are over the atoms other than hydrogen. The mean bond length averages each kind of bond's median, and leaves out bonds to hydrogen. The formation energy is from the elements' crystals and molecules, whose runs had their own cutoff and k-meshes, with no correction. The electrons' responses are plain r²SCAN's. The spectrum is of independent electrons on a finer mesh, with the empty bands raised by HSE06's shift. The index is at 633 nm, from ε∞ in a finite field, with that spectrum's dispersion. A defect's absorption can pull a cell's index below √ε∞.", "check_against_measurements": {"summary": "Against measurements on deposited films, at their measured densities, this method's mean error, and its root-mean-square error in a change, were: Young's modulus 15% high and 31% (9 cases, and 4 with no value); index 31% high and 76% (10 cases, and 7 with no value); dielectric constant κ 4% low and 23% (13 cases, and 1 with no value). Over amorphous materials of all sorts, they were 1% high and 2% for 50 bond lengths, and 1% high and 13% for 53 coordination numbers. The index did no better than predicting no change. No formation energy or thermal conductivity was compared.", "properties": {"Young's modulus": {"bar": "missed, with an error in a change of 31%, against a bar of 22% and 143% for predicting no change", "least_change_taken_as_resolved": "37%"}, "dielectric constant κ": {"bar": "missed, with an error in a change of 23%, against a bar of 15% and 40% for predicting no change", "least_change_taken_as_resolved": "27%"}, "mean bond length": {"bar": "missed, with an error in a change of 2.7% among films, against a bar of 2% and 22% for predicting no change", "least_change_taken_as_resolved": "4%"}, "mean coordination number": {"bar": "missed, with an error in a change of 13% (15% among films), against a bar of 10% and 69% for predicting no change", "least_change_taken_as_resolved": "17%"}}, "failed": {"refractive index": "an error in a change of 76%, against a bar of 3.5% and 18% for predicting no change"}}, "caution": "Some of these results are doubtful; see the notes after them.", "atoms_in_the_cell": {"C": 16, "H": 31, "N": 7, "Si": 68}, "density_g_per_cm3": 1.908, "youngs_modulus_gpa": 79.444, "mean_coordination": 3.89, "mean_bond_length_angstrom": 2.122, "formation_energy_ev_per_atom": 0.059, "pressure_gpa": -3.235, "bulk_modulus_gpa": 43.128, "shear_modulus_gpa": 33.296, "failures": [], "structure_from_the_learned_potential": {"cubic_cell_side_angstrom": 12.476, "positions_angstrom": {"C": [[11.578, 2.299, 5.079], [1.095, 4.264, 3.533], [10.537, 4.802, 3.244], [7.046, 8.345, 5.224], [2.781, 3.062, 1.269], [7.747, 3.771, 2.234], [10.114, 1.769, 2.546], [1.486, 0.171, 5.267], [1.553, 3.0, 6.515], [4.168, 1.281, 6.491], [8.48, 2.994, 5.025], [4.492, 11.9, 4.274], [1.764, 5.354, 11.84], [12.238, 3.316, 0.715], [7.834, 6.66, 2.827], [6.344, 5.216, 4.947]], "H": [[5.294, 5.84, 7.391], [10.565, 7.289, 11.209], [5.91, 2.737, 4.017], [4.387, 8.559, 6.134], [4.493, 4.972, 11.461], [1.111, 10.612, 2.386], [9.342, 11.524, 2.3], [3.565, 6.869, 10.404], [3.089, 7.128, 8.087], [2.903, 0.108, 2.231], [3.074, 10.771, 6.354], [8.372, 10.676, 4.399], [1.661, 2.702, 11.238], [11.712, 0.517, 0.779], [12.008, 11.95, 10.924], [9.378, 5.525, 0.836], [1.405, 8.689, 9.012], [9.987, 7.797, 8.288], [2.403, 3.336, 9.026], [9.908, 8.43, 2.187], [9.046, 5.533, 9.498], [8.702, 0.335, 4.213], [5.104, 9.816, 10.733], [7.438, 8.428, 7.987], [9.335, 11.526, 10.964], [2.329, 10.133, 4.231], [11.817, 1.51, 11.314], [6.733, 6.232, 9.392], [10.062, 3.974, 7.075], [7.945, 8.6, 0.82], [10.892, 4.399, 8.813]], "N": [[12.06, 5.269, 5.745], [5.128, 1.436, 2.078], [7.57, 4.538, 7.577], [11.333, 11.973, 4.054], [3.087, 2.064, 3.962], [0.616, 1.523, 2.763], [9.086, 5.837, 5.508]], "Si": [[10.957, 8.816, 7.781], [2.006, 9.816, 1.505], [5.997, 6.283, 2.099], [9.932, 0.053, 3.213], [1.602, 3.545, 12.473], [1.95, 2.742, 2.828], [7.664, 6.586, 4.737], [2.156, 7.446, 2.114], [0.365, 11.995, 6.657], [3.976, 0.135, 8.059], [2.694, 3.961, 7.682], [11.687, 8.213, 5.507], [4.364, 9.765, 1.346], [1.589, 0.077, 8.589], [7.401, 9.333, 6.805], [3.91, 0.765, 3.096], [12.06, 3.854, 9.55], [5.138, 8.311, 4.859], [5.265, 10.354, 3.444], [0.858, 6.529, 5.927], [8.417, 8.321, 2.203], [11.828, 1.735, 1.619], [8.988, 2.265, 11.748], [4.778, 6.028, 4.098], [7.657, 5.076, 9.257], [2.199, 5.849, 3.971], [8.489, 2.143, 1.602], [8.817, 4.325, 6.388], [7.348, 0.333, 8.719], [7.217, 3.701, 11.241], [12.053, 7.454, 11.174], [1.958, 6.163, 8.041], [6.392, 4.275, 0.999], [0.555, 2.237, 8.033], [2.327, 11.053, 12.051], [4.654, 10.812, 11.756], [2.586, 1.675, 5.583], [0.092, 9.141, 9.563], [5.998, 11.246, 7.497], [6.633, 0.561, 1.808], [12.171, 4.683, 2.128], [10.711, 5.965, 4.835], [11.357, 10.662, 5.326], [9.168, 0.363, 7.186], [2.798, 11.305, 4.996], [10.166, 2.968, 4.007], [7.451, 9.639, 3.86], [4.263, 7.437, 1.006], [8.306, 0.13, 10.854], [5.376, 1.651, 9.173], [9.534, 10.509, 6.842], [3.504, 6.077, 11.659], [5.532, 0.221, 5.668], [6.044, 4.734, 6.727], [4.51, 2.712, 1.007], [0.701, 6.396, 0.599], [8.946, 5.226, 2.231], [6.321, 12.47, 12.05], [4.737, 2.891, 7.326], [11.278, 1.381, 6.742], [0.824, 5.709, 10.182], [0.728, 11.268, 10.356], [7.902, 1.217, 5.436], [5.487, 2.102, 11.394], [7.04, 3.68, 4.002], [11.296, 2.877, 11.561], [0.067, 0.816, 4.229], [0.317, 3.745, 5.251]]}}, "structure_relaxed_by_dft": {"cubic_cell_side_angstrom": 12.476, "positions_angstrom": {"C": [[11.603, 2.289, 5.073], [1.096, 4.266, 3.535], [10.549, 4.802, 3.246], [7.05, 8.322, 5.233], [2.762, 3.095, 1.265], [7.747, 3.791, 2.227], [10.112, 1.768, 2.537], [1.493, 0.164, 5.263], [1.574, 3.005, 6.524], [4.191, 1.275, 6.514], [8.507, 2.983, 5.026], [4.508, 11.883, 4.263], [1.752, 5.366, 11.837], [12.224, 3.317, 0.692], [7.842, 6.67, 2.825], [6.352, 5.198, 4.942]], "H": [[5.314, 5.863, 7.371], [10.537, 7.312, 11.167], [5.95, 2.697, 4.042], [4.372, 8.515, 6.161], [4.494, 4.954, 11.558], [1.168, 10.658, 2.545], [9.314, 11.539, 2.315], [3.606, 6.841, 10.42], [3.133, 7.102, 8.112], [2.899, 0.078, 2.225], [3.105, 10.814, 6.391], [8.327, 10.687, 4.447], [1.644, 2.696, 11.229], [11.7, 0.506, 0.757], [11.899, 11.953, 10.769], [9.406, 5.509, 0.83], [1.424, 8.674, 9.0], [10.044, 7.72, 8.267], [2.409, 3.305, 9.064], [9.957, 8.425, 2.319], [9.058, 5.544, 9.514], [8.615, 0.335, 4.161], [5.016, 9.765, 10.746], [7.438, 8.384, 8.012], [9.303, 11.527, 11.049], [2.339, 10.099, 4.279], [11.804, 1.497, 11.263], [6.735, 6.247, 9.368], [10.082, 3.945, 7.079], [8.073, 8.638, 0.833], [10.912, 4.404, 8.76]], "N": [[12.064, 5.258, 5.764], [5.104, 1.468, 2.066], [7.581, 4.554, 7.577], [11.335, 11.974, 4.049], [3.092, 2.051, 3.96], [0.619, 1.531, 2.752], [9.093, 5.809, 5.496]], "Si": [[10.978, 8.788, 7.788], [1.956, 9.878, 1.548], [5.994, 6.316, 2.095], [9.948, 0.061, 3.209], [1.586, 3.554, 12.457], [1.952, 2.756, 2.828], [7.671, 6.567, 4.736], [2.11, 7.488, 2.141], [0.353, 11.999, 6.647], [3.986, 0.109, 8.092], [2.718, 3.946, 7.726], [11.71, 8.192, 5.519], [4.284, 9.785, 1.361], [1.573, 0.077, 8.59], [7.422, 9.288, 6.826], [3.899, 0.749, 3.081], [12.057, 3.865, 9.537], [5.129, 8.281, 4.888], [5.21, 10.273, 3.463], [0.882, 6.502, 5.949], [8.466, 8.333, 2.236], [11.847, 1.729, 1.592], [8.977, 2.307, 11.721], [4.773, 6.01, 4.084], [7.669, 5.096, 9.254], [2.205, 5.84, 3.965], [8.525, 2.203, 1.574], [8.834, 4.314, 6.4], [7.421, 0.318, 8.691], [7.2, 3.753, 11.239], [12.025, 7.441, 11.162], [1.987, 6.154, 8.07], [6.376, 4.314, 0.999], [0.557, 2.252, 8.048], [2.182, 11.245, 12.134], [4.45, 10.752, 11.724], [2.598, 1.673, 5.593], [0.12, 9.142, 9.567], [6.048, 11.216, 7.482], [6.558, 0.838, 1.411], [12.171, 4.692, 2.123], [10.73, 5.953, 4.838], [11.38, 10.625, 5.301], [9.216, 0.327, 7.152], [2.801, 11.299, 5.013], [10.192, 2.974, 4.011], [7.433, 9.636, 3.876], [4.231, 7.454, 1.041], [8.293, 0.134, 10.863], [5.449, 1.599, 9.176], [9.556, 10.46, 6.813], [3.501, 6.079, 11.697], [5.529, 0.204, 5.669], [6.052, 4.737, 6.723], [4.484, 2.784, 1.006], [0.682, 6.42, 0.613], [8.96, 5.237, 2.233], [6.215, 12.323, 11.887], [4.765, 2.899, 7.351], [11.299, 1.389, 6.749], [0.814, 5.72, 10.17], [0.688, 11.277, 10.358], [7.922, 1.214, 5.427], [5.481, 2.133, 11.417], [7.058, 3.674, 4.004], [11.29, 2.871, 11.526], [0.086, 0.824, 4.223], [0.338, 3.745, 5.257]]}}, "notes_on_the_results": {"known_limit": "A later test found that the cells of amorphous Si₅₆H₂₆C₁₃N₅ at 1.908 g/cm³ (a packing of 83) have partly unmixed. On average, Si is 79% of the atoms in a cell's richer half and 40% in the other, where a random mix would give about 63% and 49%. The means over the cells may therefore depend on their size, and needn't be a uniform film's. "}, "run_times": ["melt and quenches on learned NEPs in LAMMPS, and an anneal on PET-MAD-S 1.6, 6 runs (122 to 123 atoms): 4,452 to 5,235 s each on 4 vCPUs (AMD EPYC, Intel Xeon).", "r²SCAN+rVV10 relaxation in VASP, 6 runs (122 to 123 atoms): 611 to 1,535 s each on 16 vCPUs (AMD EPYC, Intel Xeon).", "r²SCAN response to a field in VASP, 3 runs (122 to 123 atoms): 2,064 to 2,372 s each on 16 vCPUs (AMD EPYC).", "r²SCAN+rVV10 force constants in VASP, 3 runs (122 to 123 atoms): 955 to 1,319 s each on 16 vCPUs (AMD EPYC).", "r²SCAN+rVV10 elastic constants in VASP, 6 runs (122 to 123 atoms): 1,195 to 1,577 s each on 16 vCPUs (AMD EPYC, Intel Xeon).", "HSE06 levels in VASP, 4 runs (122 to 123 atoms): 136 to 214 s each on 16 vCPUs (AMD EPYC, Intel Xeon).", "r²SCAN optical spectrum in VASP, 4 runs (122 to 123 atoms): 748 to 1,061 s each on 16 vCPUs (AMD EPYC, Intel Xeon).", "r²SCAN response to a field in VASP, with no result: 123 s on 16 vCPUs (AMD EPYC)."]}